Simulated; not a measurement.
{"formula": "Mo2Pd3Pt", "space_group": "Pmm2", "property": "electric field gradients and quadrupole couplings", "method": {"name": "r²SCAN", "program": "our DFT code", "known_error": "These runs use's own PAW data, which differ from the ground state's."}, "notes": ["The gradients are for atoms at rest. Vzz is the tensor's principal value of largest size. A coupling is the size of eQVzz/h, for the isotope's tabulated quadrupole moment Q (Stone, IAEA, INDC(NDS)-0833, 2021). A site's number counts its element's sites in the structure's order.", "Spin–orbit coupling is left out, which can move the gradients at and beside Pt. In our tests it moved some heavy elements' by next to nothing, and Bi's in Bi₂Se₃ by over half.", "We haven't compared a gradient at Pt with measurement, so the known error doesn't cover it."], "values": {"sites": {"Mo1": {"Vzz_1e21_V_per_m2": 3.04, "asymmetry": 0.16, "isotope": "95Mo", "quadrupole_coupling_size_MHz": 1.62, "highest_NQR_line_MHz": 0.483}, "Mo2": {"Vzz_1e21_V_per_m2": 0.92, "asymmetry": 0.65, "isotope": "95Mo", "quadrupole_coupling_size_MHz": 0.491, "highest_NQR_line_MHz": 0.138}, "Pd1": {"Vzz_1e21_V_per_m2": -3.61, "asymmetry": 0.42, "isotope": "105Pd", "quadrupole_coupling_size_MHz": 57.7, "highest_NQR_line_MHz": 16.7}, "Pd2": {"Vzz_1e21_V_per_m2": -3.98, "asymmetry": 0.56, "isotope": "105Pd", "quadrupole_coupling_size_MHz": 63.5, "highest_NQR_line_MHz": 18.1}, "Pd3": {"Vzz_1e21_V_per_m2": -3.56, "asymmetry": 0.51, "isotope": "105Pd", "quadrupole_coupling_size_MHz": 56.8, "highest_NQR_line_MHz": 16.3}, "Pt": {"Vzz_1e21_V_per_m2": -5.83, "asymmetry": 0.47, "Vzz_axis": "along a (towards a neighbouring Pt)"}}}, "structure": {"cell": {"a": 2.749, "b": 3.945, "c": 8.233}, "sites": [["Mo", "1a", 0, 0, 0], ["Mo", "1d", 0.5, 0.5, 0.4984], ["Pd", "1a", 0, 0, 0.3358], ["Pd", "1a", 0, 0, 0.6642], ["Pd", "1d", 0.5, 0.5, 0.8305], ["Pt", "1d", 0.5, 0.5, 0.1616]], "relaxed_in": "r²SCAN", "starting_structure": "a calculated one from the Open Quantum Materials Database"}, "ground_state": {"method": "r²SCAN", "program": "our DFT code", "energy_above_hull_meV_per_atom": 3, "magnetic_order": "none"}, "notes_on_the_results": {"notes": ["By Löwdin's projections in our DFT code, Pt's d orbitals hold 8.86 electrons, and dxy + dx²−y² − (dxz + dyz)/2 − dz² is −0.05, with z along the axis of Vzz. These counts move charge from anions to cations, so they compare only between sites with like neighbours, and to about 0.03 electron. A positive imbalance makes Vzz more positive, but uneven p orbitals, which aren't counted, often outweigh it.", "The gradient at Pd1, Pd2, Pd3 and Pt is what is left of large parts that cancel. In our repeats of gradients over 0.3 × 10²¹ V/m² that passed our other checks, our DFT code's and VASP's sizes differed by over a quarter at 3 of 36 sites of Pd.", "At Mo1, Mo2, Pd1, Pd2 and Pd3, a coarser mesh of k-points may change the gradient by up to a quarter, or by 0.04 × 10²¹ V/m² where it is small."]}, "run_times": {"this_property": ["Our DFT code, r²SCAN single point with electric field gradients (6 atoms, 4,410 k-points): 1.7 min on 4 vCPUs (Intel Xeon).", "Our DFT code, r²SCAN single point with electric field gradients on a coarser k-mesh as a check (6 atoms, 2,040 k-points): 3.8 min on 4 vCPUs (Intel Xeon).", "Our DFT code, r²SCAN single point (6 atoms, 936 k-points): 43 s on 4 vCPUs (AMD EPYC).", "Together these used 25 vCPU-minutes."]}}